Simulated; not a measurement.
{"formula": "HfNiGa2", "space_group": "Cmcm", "property": "plasma frequency and Fermi velocity", "method": {"name": "r²SCAN", "program": "The DFT code and BoltzTraP2 26.3.1", "known_error": "In our tests on 28 metals, its plasma frequencies missed the measured ones by 13% in the median and were mostly too high, most of all in the magnets Fe and FeSn, at 1.7 and 2.6 times the measured."}, "notes": ["BoltzTraP2 interpolated the bands from 308 irreducible k-points. The sums over the Fermi surface are at 300 K, without spin–orbit coupling. The plasma frequency is Drude's, unscreened. All electrons are taken to have one mean free path λ, which isn't calculated. Correlations that make electrons heavier are left out."], "values": {"plasma_frequency_eV": 3.76, "rms_fermi_velocity_1e5_m_per_s": 4.17, "resistivity_times_mean_free_path_1e-16_ohm_m2": 16.9, "lowest_plasma_frequency_eV": 3.25, "highest_plasma_frequency_eV": 4.25, "resistivity_times_mean_free_path_along_best_axis_1e-16_ohm_m2": 13.0, "resistivity_times_mean_free_path_along_worst_axis_1e-16_ohm_m2": 22.5}, "structure": {"cell": {"a": 4.03, "b": 9.481, "c": 6.275}, "sites": [["Hf", "4c", 0, 0.0755, 0.25], ["Ni", "4c", 0, 0.7925, 0.25], ["Ga", "8f", 0, 0.3672, 0.0499]], "relaxed_in": "r²SCAN", "starting_structure": "a calculated one from the Alexandria database"}, "ground_state": {"method": "r²SCAN", "program": "dft", "energy_above_hull_meV_per_atom": 0, "magnetic_order": "none"}, "notes_on_the_results": {"notes": ["The plasma frequency is 4.25 eV along b, 3.73 along a and 3.25 along c, with a root mean square of 3.76. On their own k-mesh, these sums have 0.47 states per eV and atom at the Fermi level.", "The resistivity times λ is 13.0 × 10⁻¹⁶ Ω m² along b, 17.9 along a and 22.5 along c, with a harmonic mean of 16.9."]}, "run_times": {"this_property": ["r²SCAN single point with band energies (8 atoms, 480 k-points, bands at 120 k-points): 25 s on 4 vCPUs (AMD EPYC).", "r²SCAN single point with band energies, 2 runs (8 atoms, 480 k-points): 12 s (bands at 308 k-points) and 14 s (bands at 320 k-points) on 16 vCPUs (AMD EPYC).", "BoltzTraP2, band interpolation and Boltzmann transport, 2 runs (8 atoms, 5 bands): 5 s (120 irreducible k-points) and 5 s (308 irreducible k-points) on 4 vCPUs (AMD EPYC).", "Together these used 9.3 vCPU-minutes."]}}